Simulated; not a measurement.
{"formula": "Sc5TiAu4", "space_group": "P4/mmm", "property": "electric field gradients and quadrupole couplings", "method": {"name": "r²SCAN", "program": "dft", "known_error": "These runs use the DFT code's usual PAW data, as the ground state did."}, "notes": ["The gradients are for atoms at rest. Vzz is the tensor's principal value of largest size. A coupling is the size of eQVzz/h, for the isotope's tabulated quadrupole moment Q (Stone, IAEA, INDC(NDS)-0833, 2021). A site's number counts its element's sites in the structure's order.", "Spin–orbit coupling is left out, which can move the gradients at and beside Au. In our tests it moved some heavy elements' by next to nothing, and Bi's in Bi₂Se₃ by over half.", "The remaining notes are on the crystal's structure and ground state.", "r²SCAN can give a metal moments that are too large, or that the real one lacks, and can choose the wrong order."], "caution": "Some of these results are doubtful; see the notes after them.", "values": {"sites": {"Sc1": {"Vzz_1e21_V_per_m2": null}, "Sc2": {"Vzz_1e21_V_per_m2": 0.2, "asymmetry": 0.0, "isotope": "45Sc", "quadrupole_coupling_size_MHz": 1.09, "highest_NQR_line_MHz": 0.233}, "Sc3": {"Vzz_1e21_V_per_m2": -0.87, "asymmetry": 0.0, "isotope": "45Sc", "quadrupole_coupling_size_MHz": 4.64, "highest_NQR_line_MHz": 0.994}, "Ti": {"Vzz_1e21_V_per_m2": 1.47, "asymmetry": 0.0, "isotope": "49Ti", "quadrupole_coupling_size_MHz": 8.79, "highest_NQR_line_MHz": 1.88}, "Au1": {"Vzz_1e21_V_per_m2": 0.5, "asymmetry": 0.0, "Vzz_axis": "along c", "isotope": "197Au", "quadrupole_coupling_size_MHz": 6.65, "highest_NQR_line_MHz": 3.33}, "Au2": {"Vzz_1e21_V_per_m2": -13.1, "asymmetry": 0.0, "Vzz_axis": "along c", "isotope": "197Au", "quadrupole_coupling_size_MHz": 173, "highest_NQR_line_MHz": 86.3}}}, "structure": {"cell": {"a": 3.357, "c": 17.533}, "sites": [["Sc", "1a", 0, 0, 0], ["Sc", "2g", 0, 0, 0.1952], ["Sc", "2g", 0, 0, 0.3907], ["Ti", "1d", 0.5, 0.5, 0.5], ["Au", "2h", 0.5, 0.5, 0.0981], ["Au", "2h", 0.5, 0.5, 0.2941]], "relaxed_in": "r²SCAN", "starting_structure": "a guess, made by putting other elements into a known structure and scaling its cell"}, "ground_state": {"method": "r²SCAN", "program": "dft", "energy_above_hull_meV_per_atom": 76, "magnetic_order": "antiferromagnetic"}, "notes_on_the_results": {"notes": ["In 10²¹ V/m², Vzz comes out as −0.09 (asymmetry 0.00) at Sc1. That isn't given as a value, since it changes much with the k-points.", "At Au1, a coarser mesh of k-points changes the gradient by 13%.", "By Löwdin's projections in the DFT code, Au1's d orbitals hold 9.60 electrons, and dxy + dx²−y² − (dxz + dyz)/2 − dz² is 0.00, with z along the axis of Vzz; Au2's d orbitals hold 9.60 electrons, and dxy + dx²−y² − (dxz + dyz)/2 − dz² is +0.01, with z along the axis of Vzz. These counts move charge from anions to cations, so they compare only between sites with like neighbours, and to about 0.03 electron. A positive imbalance makes Vzz more positive, but uneven p orbitals, which aren't counted, often outweigh it.", "The gradient at Au1 and Au2 is less sure than the known error says. Those of linear gold(I) were 11 to 38% too small, and those of square-planar gold(III) up to 1.9 mm/s off, most of all where the measured one is near zero.", "At Sc2, Sc3 and Ti, a coarser mesh of k-points may change the gradient by up to a quarter, or by 0.04 × 10²¹ V/m² where it is small.", "The gradients are those of the magnetic state, whose order, uneven filling of the orbitals or slight distortion can give a site a gradient or an asymmetry that the structure's symmetry forbids. Where it makes a site's atoms differ, the largest is given. Vzz runs from −0.39 to +0.50 at Au1, from −13.1 to −12.5 at Au2, from −0.09 to −0.06 at Sc1 and from +0.13 to +0.20 at Sc2. An NQR line leaves out the hyperfine field of that order, which would split it."]}, "run_times": {"this_property": ["r²SCAN single point with electric field gradients (40 atoms, 121 k-points, spin-polarised): 4.6 min on 16 vCPUs (Intel Xeon).", "r²SCAN single point with electric field gradients on a coarser k-mesh as a check (40 atoms, 81 k-points, spin-polarised): 3.6 min on 16 vCPUs (Intel Xeon).", "r²SCAN single point (40 atoms, 200 k-points, spin-polarised): 4.8 min on 16 vCPUs (AMD EPYC).", "Together these used 3.5 vCPU-hours."]}}